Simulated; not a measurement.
{"formula": "ErRh2B2C", "space_group": "I4/mmm", "property": "optical response and colour of a metal", "method": {"name": "r²SCAN", "program": "our DFT code", "known_error": "In our tests on 21 metals, its reflectance near 633 nm missed the measured one by 4 percentage points in the median, but by 19 to 28 in copper, TiN and AuAl₂, and in an earlier test by 38 in VN."}, "notes": ["The spectrum is that of independent particles, without local fields or spin–orbit coupling. The free electrons' damping isn't calculated, but taken as 0.1 eV. The transitions between bands are smeared by 0.1 eV, and their lifetimes, which would smooth peaks and dips, are left out.", "A reflectance is a flat surface's at normal incidence, and the colour is that of its mirror reflection in daylight. They and ε are means over polarisations. The film is free-standing and has that mean ε, and the sunlight is AM1.5G. The sphere is far smaller than the wavelength, and a value for a range is a mean over photon energy.", "The 4f electrons of Er are held in the core, so every transition from or to them is missing.", "The lowest plasmon is taken as the first energy at which ε₁ rises through zero with an ε₂ under 2, or under 5 if that zero is sharp. The strongest peak of energy loss can lie far higher. Over 8 eV ε₁ often grazes zero, so the plasmon can be many eV wide, and another zero could have counted. Its energy hasn't been tested against measurement.", "The remaining notes are on the crystal's structure and ground state.", "Er is calculated as trivalent, with its 4f electrons held in the core, so their moment and levels are left out. Its PAW file is pslibrary's, regenerated with an added f projector that was set by agreement with VASP."], "values": {"unscreened_plasma_energy_of_free_electrons_eV": 4.77, "least_unscreened_plasma_energy_over_polarisations_eV": 4.42, "polarisation_of_plasmon_and_onset": "across c", "lowest_plasmon_eV": 14.75, "interband_onset_eV": null, "reflectance_percent": {"450 nm": 51, "550 nm": 50, "633 nm": 50, "650 nm": 50}, "permittivity_at_633_nm": {"ε1": 2.3, "ε2": 18}, "interband_ε2": {"0.5 eV": 21, "0.75 eV": 24, "1 eV": 27, "1.25 eV": 23, "1.5 eV": 20, "2 eV": 18, "3 eV": 15, "5 eV": 6.8}, "colour_CIELAB": {"L*": 76, "a*": 0, "b*": -1, "C*": 1}, "sunlight_absorbed_by_an_opaque_piece_percent": 45, "daylight_through_a_10_nm_film_percent": 25, "width_of_hyperbolic_range_eV": 0.0, "absorption_of_a_small_sphere_in_water_um2_per_um3": {"400 to 700 nm": 16, "700 to 1350 nm": 6.5}, "mean_interband_ε2_from_800_to_2500_nm": 23}, "structure": {"cell": {"a": 3.746, "c": 10.348}, "sites": [["Er", "2a", 0, 0, 0], ["Rh", "4d", 0, 0.5, 0.25], ["B", "4e", 0, 0, 0.356], ["C", "2b", 0, 0, 0.5]], "relaxed_in": "r²SCAN", "starting_structure": "a calculated one from the Materials Project"}, "ground_state": {"method": "r²SCAN", "program": "our DFT code", "energy_above_hull_meV_per_atom": 15, "magnetic_order_without_4f_moments": "none"}, "notes_on_the_results": {"notes": ["The free electrons' plasma energy is 4.77 eV (4.9 across c and 4.4 along c). The plasmon is given for light polarised across c, where the crystal conducts best. That polarisation's ε₁ first rises through zero at 1.46 eV, but with an ε₂ of 18 that is too damped to count as a plasmon. The lowest zero that is sharp, or has little loss, is the plasmon at 14.75 eV.", "Up to 8 eV, the mean ε₂ of the transitions between bands has a local peak of 28 at 1.0 eV. For light polarised across c, the ε₂ of the transitions between bands is already over 1 at 0.3 eV, the lowest energy that is looked at, so no onset is given. A clear window, in which it stays under 1 just above the plasmon, is looked for only where the plasmon lies under 5 eV.", "The absorption of a small sphere of it in water has no strong, clear peak between 0.5 and 5 eV, but rises to 54 μm² per μm³ by 5 eV. The sphere's plasmon needs ε₁ near −3.5 and a small ε₂.", "From 3.51 eV to 5.07 eV, ε₁ is negative for one polarisation and positive for another, and that is the widest of several such stretches. But to count as hyperbolic it has to be larger in size than ε₂ in both, and no such range is 0.05 eV wide. Within that stretch it comes nearest at 4.48 eV, where ε is 3.0 + 6.8i across c and −2.6 + 5.1i along c."]}, "run_times": {"this_property": ["Our DFT code, r²SCAN single point with independent-particle optics (6 atoms, 864 k-points, 39 empty bands): 3.8 min on 4 vCPUs (AMD EPYC)."]}}